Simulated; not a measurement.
{"formula": "Cu2In2TeS3", "space_group": "C2", "property": "Raman spectrum", "method": {"name": "harmonic modes at Γ, from force constants, Born charges and Raman tensors by perturbation theory in r²SCAN, with Placzek's formula for a powder's areas at 532 nm and 300 K, off resonance", "program": "The DFT code, with our own scripts for the modes, their symmetries and their areas", "known_error": "In our tests on 40 insulators, half of 110 measured Raman lines were met within 1.4%, and nine in ten within 7%."}, "notes": ["Strongest means of largest area. Widths aren't calculated, and a narrow line may stand taller.", "Only a few kinds of bond are examined in naming a mode's motion, so it may also stretch others.", "Copper's filled 3d levels lie too high in r²SCAN, which often makes the gap far too narrow, so the electrons' response may be several times too large.", "Stability away from Γ wasn't calculated.", "The values leave out spin–orbit coupling.", "The remaining notes are on the crystal's structure and ground state.", "r²SCAN puts Cu's and Ag's filled d levels too high, so such a compound's gap is typically 0.6 to 1.1 eV too narrow, and can close."], "caution": "Some of these results are doubtful; see the notes after them.", "values": {"lines_allowed_by_symmetry": 21, "strongest_line_cm-1": null, "strongest_line_percent_of_area": null, "strongest_line_efficiency_1e-9_per_cm_per_sr": null, "total_efficiency_1e-9_per_cm_per_sr": null, "lines": [{"frequency_cm-1": 65, "symmetry": "B", "area_percent_of_strongest": null, "kinetic_energy_and_motion": "Cu 45%, In 29%, Te 18%"}, {"frequency_cm-1": 66, "symmetry": "A", "area_percent_of_strongest": null, "kinetic_energy_and_motion": "Cu 41%, In 35%"}, {"frequency_cm-1": 73, "symmetry": "B", "area_percent_of_strongest": null, "kinetic_energy_and_motion": "Cu 43%, In 30%, Te 19%"}, {"frequency_cm-1": 77, "symmetry": "B", "area_percent_of_strongest": null, "kinetic_energy_and_motion": "In 50%, Cu 32%"}, {"frequency_cm-1": 84, "symmetry": "A", "area_percent_of_strongest": null, "kinetic_energy_and_motion": "In 46%, Cu 42%"}, {"frequency_cm-1": 88, "symmetry": "A", "area_percent_of_strongest": null, "kinetic_energy_and_motion": "In 45%, Cu 40%"}, {"frequency_cm-1": 127, "symmetry": "A", "area_percent_of_strongest": null, "kinetic_energy_and_motion": "Cu 82%"}, {"frequency_cm-1": 136, "symmetry": "B", "area_percent_of_strongest": null, "kinetic_energy_and_motion": "Cu 66%, In 31%"}, {"frequency_cm-1": 150, "symmetry": "A", "area_percent_of_strongest": null, "kinetic_energy_and_motion": "Cu 56%, In 41%"}, {"frequency_cm-1": 151, "symmetry": "B", "area_percent_of_strongest": null, "kinetic_energy_and_motion": "Te 52%, Cu 47%"}, {"frequency_cm-1": 174, "symmetry": "B", "area_percent_of_strongest": null, "kinetic_energy_and_motion": "Te 54%, In 43%"}, {"frequency_cm-1": 178, "symmetry": "A", "area_percent_of_strongest": null, "kinetic_energy_and_motion": "Te 49%, In 47%"}, {"frequency_cm-1": 239, "symmetry": "B", "area_percent_of_strongest": null, "kinetic_energy_and_motion": "S 77%, Cu 16%; stretches Cu–S"}, {"frequency_cm-1": 242, "symmetry": "A", "area_percent_of_strongest": null, "kinetic_energy_and_motion": "S 81%; stretches Cu–S"}, {"frequency_cm-1": 258, "symmetry": "B", "area_percent_of_strongest": null, "kinetic_energy_and_motion": "S 91%; stretches Cu–S"}, {"frequency_cm-1": 275, "symmetry": "A", "area_percent_of_strongest": null, "kinetic_energy_and_motion": "S 94%"}, {"frequency_cm-1": 277, "symmetry": "B", "area_percent_of_strongest": null, "kinetic_energy_and_motion": "S 84%; stretches Cu–S"}, {"frequency_cm-1": 288, "symmetry": "A", "area_percent_of_strongest": null, "kinetic_energy_and_motion": "S 88%"}, {"frequency_cm-1": 294, "symmetry": "B", "area_percent_of_strongest": null, "kinetic_energy_and_motion": "S 96%"}, {"frequency_cm-1": 300, "symmetry": "A", "area_percent_of_strongest": null, "kinetic_energy_and_motion": "S 85%"}, {"frequency_cm-1": 302, "symmetry": "B", "area_percent_of_strongest": null, "kinetic_energy_and_motion": "S 88%"}], "optical_modes_by_where_symmetry_allows_them": {"Raman and infrared": "10A + 11B"}, "mean_electronic_permittivity": 10.14}, "structure": {"cell": {"a": 12.778, "b": 5.715, "c": 5.678, "beta": 116.22}, "sites": [["Cu", "4c", 0.1382, 0, 0.415], ["In", "4c", 0.1297, 0.4597, 0.8648], ["Te", "2a", 0, 0.7695, 0], ["S", "2b", 0, 0.1974, 0.5], ["S", "4c", 0.2498, 0.7282, 0.7255]], "relaxed_in": "r²SCAN", "starting_structure": "a calculated one from the Open Quantum Materials Database"}, "ground_state": {"method": "r²SCAN", "program": "dft", "energy_above_hull_meV_per_atom": 29, "magnetic_order": "none"}, "notes_on_the_results": {"notes": ["In r²SCAN the least direct gap is only 0.34 eV, under our limit of 0.7 eV, below which a response of third order depends strongly on the gap, and may not be converged. So the lines' areas are unsettled, and nothing that rests on them counts as a value.", "By the unsettled areas, the line of largest area, at 275 cm⁻¹ and of symmetry A, has an efficiency of 41419 × 10⁻⁹ per cm and steradian, and 37% of the area of all the transverse lines. Together, they have 110528 × 10⁻⁹ per cm and steradian.", "A spectrum might not resolve the strongest and the line at 276.8 cm⁻¹. As one line, they would have an efficiency of 50152 × 10⁻⁹ per cm and steradian, but only vibrations that symmetry makes equal count as one line here.", "In the vibration at 275 cm⁻¹, with the largest move of an atom taken as 0.1 Å, the first-order changes of length include +0.02 to +0.08 Å for Cu–S (2.31 to 2.32 Å long) and −0.07 to −0.04 Å for In–S (2.50 to 2.53 Å long, and changing most at 2.50).", "With a least direct gap of only 0.34 eV in r²SCAN, the Raman strengths are rough, and in our test a gap of 1.2 eV gave ZnO the wrong strongest line. They grow fast as a gap narrows, so any error in the gap shows in them, and a laser of 2.33 eV that is near the real gap, or above it, gives other strengths, by resonance.", "Polar modes are given at their transverse frequencies, with only the Raman area that is scattered within about 15 cm⁻¹ of those. Their longitudinal and oblique waves scatter at other frequencies, up to 322 cm⁻¹, and are left out of the lines, the total and the shares."]}, "run_times": {"this_property": ["r²SCAN DFPT Γ-point phonons, permittivity and Born charges with their ground state (8 atoms, 200 k-points, 9×9×9 k-mesh for the density and further k-points of its own for the field's response): 3.7 min on 16 vCPUs (AMD EPYC).", "r²SCAN DFPT Raman tensors and χ⁽²⁾ with their ground state (8 atoms, 4×4×4 k-mesh, 8×8×8 k-mesh for the density and further k-points of its own for the field's response): 26 min on 16 vCPUs (AMD EPYC).", "Together these used 7.8 vCPU-hours."]}}